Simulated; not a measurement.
{"formula": "Fe3InGe2", "space_group": "P6/mmm", "property": "altermagnetism and spin splitting", "method": {"name": "r²SCAN", "program": "dft", "known_error": "Its classing of a given order agreed with a second analysis for all 137 antiferromagnets in our tests, so it is as sure as the calculated order and structure."}, "notes": ["The remaining notes are on the crystal's structure and ground state.", "r²SCAN puts the magnetic metals Cr, Fe and Co too low in energy beside many of their compounds, so one that has been made can seem unstable, most of all where that element is among its competing phases.", "r²SCAN can give a metal moments that are too large, or that the real one lacks, and can choose the wrong order."], "values": {"is_altermagnet": false, "largest_spin_moment_within_a_sphere_μB": 2.34}, "structure": {"cell": {"a": 5.205, "c": 3.978}, "sites": [["Fe", "3f", 0.5, 0, 0], ["In", "1a", 0, 0, 0], ["Ge", "2d", "1/3", "2/3", 0.5]], "relaxed_in": "r²SCAN", "starting_structure": "a calculated one, made by putting other elements into a structure from the Materials Project or the Crystallography Open Database and relaxing it with the learned potential PET-OMat"}, "ground_state": {"method": "r²SCAN", "program": "dft", "energy_above_hull_meV_per_atom": 58, "magnetic_order": "antiferromagnetic"}, "notes_on_the_results": {"notes": ["In the calculated order, spins are parallel out to 2.60 Å, and opposed in all of the Fe–Fe pairs at 3.98 Å and in none at 4.51 Å. The real crystal's pattern can be another.", "It isn't an altermagnet, since a translation takes one spin's atoms to the other's, which makes the two spins' bands the same at every k-point. None of the orders that were searched is one."]}}